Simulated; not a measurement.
{"step": "Al(acac)(CH3)2* → Al(CH3)2* + acac*", "abbreviations": {"acac": "acetylacetonate, C5H7O2"}, "face": "Mo(111)", "about": "Part of a network of reactions for the thermal atomic layer deposition of Mo on itself. The slab was cut from the crystal at rev-vdW-DF2's lattice (a = 3.149 Å), and is 9.7 Å thick, with its lowest 50% of atoms held. In rev-vdW-DF2 its surface energy is 8% above that of the lowest face that was tried, (110). In rev-vdW-DF2's tests of this slab with Cl, CO and an adatom, a finer k-mesh than the energies' moved an energy of adsorption by up to 0.03 eV (1.5%), a wider cell (where the site was the same) by 0.010 eV (0.6%), and more held layers by 0.06 eV (3.7%), where the percentages are of those energies' mean size.", "method": "Plane-wave PAW DFT in our DFT code. rev-vdW-DF2 made the structures and vibrations, from starts that learned potentials proposed, and r²SCAN+rVV10, optB88-vdW and RPBE are single points on those structures. optB88-vdW is close kin to rev-vdW-DF2, so their agreement shows little, and RPBE has no dispersion, so it binds large fragments too weakly. A star marks what is adsorbed. Each fragment is alone in its cell on a clean face, where a film that grows is crowded and rough. Energies are electronic, with no zero-point energy unless they say so. The slab is Mo108, with its lowest 54 atoms held, in a cell of 1.55 nm² by 27.5 Å, with a dipole correction. Its k-mesh is 2×2 shifted for structures and 2×2 shifted for energies, which are extrapolated from a Gaussian smearing of 0.2 eV. Each energy had a search for lower electronic states. rev-vdW-DF2's also tested for a magnet, and the other methods have spin only where it found one. Wavenumbers are with the slab held still, so by the reduced mass the stretch of a bond to one of its atoms is too low, by up to about half where that atom is much the lighter. Reactants and products are each at their lowest found, and apart, from runs that aren't among those timed here. Free molecules and solids were relaxed in rev-vdW-DF2 too, in cells and meshes of their own, and each method has one cutoff for them and the slab. Atoms count as bonded within 1.22 times the sum of their covalent radii plus 0.1 Å, and hollows of different stacking aren't told apart.", "search": "The learned potential PET-MAD began 32 scans, and refined the lowest, which it also tried at 24 other places. Another learned potential climbed from 32 copies of the lowest tops. A second search began from a low pose of Al(acac)(CH3)2* that DFT had relaxed. DFT tried 6 of the lowest paths, and a lower one may exist. Moves between sites and conformers are taken to be faster than the step. One calculator jumped between all these structures, which is the likely cause of any warning on its trajectory's energy.", "known_errors": ["Against 15 barriers of small molecules on Ru, Rh, Ir and NiAl, derived from measurements (three are those of functionals that match molecular beams, one of them RPBE), the mean absolute error was 0.41 eV (46% of the mean size) in rev-vdW-DF2, 0.50 (55%) in r²SCAN+rVV10, 0.35 (39%) in optB88-vdW and 0.16 (18%) in RPBE. On average rev-vdW-DF2 put the 7 from the gas 0.56 eV (77%) too low, the 5 splittings on the surface 0.29 eV (31%) too low and the 3 recombinations 0.28 eV (22%) too high. In rev-vdW-DF2, 29 differences between them of over 0.2 eV (0.87 on average) were 58% off, and 86% had the right sign. So rev-vdW-DF2 missed our pass mark (0.2 eV and 25%, with differences under 50% off and 85% right in sign). RPBE met it. Trends between faces are barely tested. No measured case had a halogen, a precursor or a large ligand, or was on Mo or a silicide.", "In all 26 whole reactions that were checked against tabulated enthalpies (of metal halides, carbonyls and RuO₄), all four methods put the way from the gaseous precursor to the film too far uphill, by a mean 1.6 to 1.9 eV a molecule (47% to 57% of the mean size). Their spread doesn't show this error, and how it's shared among the steps is unknown.", "A random 162 steps were searched again on PET-MAD alone, about three times as hard and from another seed. In rev-vdW-DF2 its top was over 0.1 eV lower (about 14% of a typical barrier) in 24, and that much higher in 11. Only 10 of the lower ones were converged saddles that lead to the products, and those were at most 0.5 eV lower.", "As a test of the program alone, VASP made r²SCAN+rVV10 single points on the same structures for 1099 steps of smaller fragments without spin. Its barriers differed from our DFT code's by a mean 0.004 eV (0.6% of their mean size), and by at most 0.03."], "outcome": "The top is a saddle that was converged on DFT's forces, with a negative curvature along its mode. DFT relaxations from its two sides gave the structures before and after it. Those could stop at 0.05 eV/Å, so either may be a shelf and no true minimum.", "top_above_the_reactants_eV": {"rev-vdW-DF2": 0.55, "r²SCAN+rVV10": 0.63, "optB88-vdW": 0.52, "RPBE": 0.41, "range": "0.22 eV, 42% of their mean size (0.11 eV without RPBE)"}, "top_above_the_free_molecule_eV": {"rev-vdW-DF2": -2.87, "r²SCAN+rVV10": -3.37, "optB88-vdW": -2.72, "RPBE": -0.74, "range": "2.63 eV, 108% of their mean size (0.65 eV without RPBE)", "signs": "agree"}, "reaction_energy_eV": {"rev-vdW-DF2": -0.05, "r²SCAN+rVV10": -0.07, "optB88-vdW": -0.01, "RPBE": -0.09, "range": "0.08 eV, of values near zero (0.06 eV without RPBE)", "signs": "too near zero to tell"}, "rates": {"about": "By transition-state theory, at kT/h over the highest in free energy of the top and the two sides, with no tunnelling, diffusion or count of equivalent paths. Where two fragments meet, a constant is per site, and is to be multiplied by both coverages. The adsorbate's atoms vibrate harmonically on a rigid slab, with imaginary modes and those under 50 cm⁻¹ raised to that, which understates the entropy of what is loosely bound.", "°C": [200, 300, 400], "forward": {"rev-vdW-DF2_zero_point_change_to_the_top_eV": 0.01, "rev-vdW-DF2_prefactor_over_the_top_at_300_°C_per_s": "7.5e+12", "log10_rate_constant_per_s": {"rev-vdW-DF2": [6.8, 7.9, 8.6], "r²SCAN+rVV10": [6.0, 7.2, 8.1], "optB88-vdW": [7.2, 8.2, 8.9], "RPBE": [8.4, 9.2, 9.7], "range": [2.4, 2.0, 1.6], "range_without_RPBE": [1.2, 1.0, 0.8]}}, "backward": {"rev-vdW-DF2_zero_point_change_to_the_top_eV": 0.01, "rev-vdW-DF2_prefactor_over_the_top_at_300_°C_per_s": "5.7e+12", "log10_rate_constant_per_s": {"rev-vdW-DF2": [6.1, 7.3, 8.1], "r²SCAN+rVV10": [5.2, 6.5, 7.4], "optB88-vdW": [6.9, 8.0, 8.7], "RPBE": [7.3, 8.2, 8.9], "range": [2.1, 1.7, 1.5], "range_without_RPBE": [1.7, 1.5, 1.3]}}, "from_the_gas": {"about": "Of an ideal gas that is trapped at every collision, and then either leaves or takes this step, on 15 sites a nm².", "collisions_per_site_and_s_at_10_Pa": [6500.0, 5900.0, 5400.0], "log10_chance_per_collision": {"rev-vdW-DF2": [0.0, 0.0, 0.0], "r²SCAN+rVV10": [0.0, 0.0, 0.0], "optB88-vdW": [0.0, 0.0, 0.0], "RPBE": [-0.1, -0.9, -1.8], "range": [0.1, 0.9, 1.8], "range_without_RPBE": [0.0, 0.0, 0.0]}}}, "in_rev-vdW-DF2": {"apart": {"Al(acac)(CH3)2*": "Al to 7 Mo; C to 1 Mo (×4); O to 1 Mo (×2); C to 2 Mo", "Al(CH3)2*": "Al to 7 Mo; C to 1 Mo (×2)", "acac*": "C to 2 Mo (×2); O to 2 Mo (×2); C to 1 Mo"}, "along_the_path": {"before": {"eV_against_the_top_on_the_structures_mesh": -0.53, "parting_Al1–O15_Å": 1.95, "bonded": "Al to 7 Mo; C to 1 Mo (×4); O to 1 Mo (×2); C to 2 Mo"}, "top": {"eV_against_the_top_on_the_structures_mesh": 0.0, "parting_Al1–O15_Å": 2.89, "bonded": "Al to 7 Mo; C to 1 Mo (×4); O to 1 Mo (×2)"}, "after": {"eV_against_the_top_on_the_structures_mesh": -0.12, "parting_Al1–O15_Å": 3.38, "bonded": "Al to 7 Mo; C to 1 Mo (×2); C to 2 Mo (×2); O to 1 Mo (×2)"}}, "at_the_top": {"bonds_to_the_slab_Å": {"Al1–Mo(s)": [2.63, 2.69, 2.69, 2.8, 2.99, 3.15, 3.17], "C2–Mo(s)": [2.38], "C6–Mo(s)": [2.39], "C14–Mo(s)": [2.23], "O15–Mo(s)": [2.01], "C16–Mo(s)": [2.56], "O23–Mo(s)": [1.99]}, "own_bonds_Å": {"Al1–C2": 2.11, "Al1–C6": 2.12, "C10–C14": 1.51, "C14–O15": 1.38, "C14–C16": 1.46, "C16–C18": 1.41, "C18–C19": 1.5, "C18–O23": 1.34}, "bader_charge_e": -1.09, "bader_charges_e": {"Al1": 1.54, "C2": -0.72, "C6": -0.72, "C10": 0.02, "C14": 0.38, "O15": -1.06, "C16": -0.17, "C18": 0.55, "C19": 0.01, "O23": -1.12}, "work_function_eV": {"clean": 4.27, "with_it": 3.92}, "d_band_centre_of_the_bonded_atoms_when_clean_eV": -0.17, "largest_move_of_a_slab_atom_Å": 0.18, "wavenumbers_cm-1": "58i 78 84 115 117 125 134 138 181 191 193 199 208 229 238 254 285 308 329 340 367 416 455 459 466 509 514 562 572 584 610 643 759 816 888 950 974 983 991 1115 1175 1189 1204 1230 1291 1333 1339 1346 1360 1370 1384 1393 1397 1408 1416 1458 2815 2818 2870 2901 2905 2914 2939 2954 2969 2980 2982 3008 3015", "structure_Å": "Al1 0.00 0.00 1.04; C2 -1.23 1.17 2.29; H3 -1.61 2.21 2.16; H4 -0.34 1.35 2.93; H5 -1.97 0.60 2.87; C6 0.35 -1.66 2.31; H7 0.88 -0.97 3.00; H8 -0.54 -2.03 2.84; H9 1.09 -2.48 2.19; C10 4.13 0.17 2.64; H11 5.06 -0.15 2.15; H12 3.39 -0.65 2.56; H13 4.35 0.34 3.71; C14 3.54 1.41 2.02; O15 2.17 1.54 2.17; C16 4.26 2.68 1.98; H17 3.65 3.56 2.21; C18 5.66 2.84 2.07; C19 6.26 4.12 2.56; H20 7.20 4.35 2.04; H21 5.58 4.99 2.45; H22 6.48 4.01 3.64; O23 6.50 1.80 2.02; Mo(s) 0.14 0.06 -1.59; Mo(s) -2.08 -1.22 -0.73; Mo(s) 0.13 2.62 -0.71; Mo(s) 2.36 -1.18 -0.72; Mo(s) -2.12 1.34 0.08; Mo(s) 0.11 -2.52 0.10; Mo(s) 2.31 1.32 0.17; Mo(s) 4.61 2.63 -0.55; Mo(s) 6.90 1.32 0.14"}}, "notes": ["Whatever has over nine atoms other than H is in a wider cell than the rest. Each energy is taken against its own cell's clean slab.", "No barrier was sought between the gas and its adsorbed state."], "run_times": ["a search for a fragment's poses with the learned potential PET-MAD (131 atoms): 1,748 s on 16 vCPUs (AMD EPYC).", "a search for a step's saddles with the learned potential PET-MAD, 2 runs (131 atoms): 3,298 to 3,671 s each on 16 vCPUs (AMD EPYC, Intel Xeon).", "rev-vdW-DF2 search for a saddle and its ends in our DFT code, with the learned potential PET-MAD choosing the steps, 3 runs (131 atoms): 1,086 to 6,470 s each on 16 vCPUs (AMD EPYC, Intel Xeon).", "rev-vdW-DF2 relaxation of a slab in our DFT code (108 atoms): 110 s on 16 vCPUs (AMD EPYC).", "rev-vdW-DF2 single point on a slab in our DFT code, with a search for lower electronic states, 3 runs (108 to 131 atoms): 54 to 1,104 s each on 16 vCPUs (AMD EPYC).", "r²SCAN+rVV10 single point on a slab in our DFT code, with a search for lower electronic states, 2 runs (108 to 131 atoms): 330 to 413 s each on 16 vCPUs (AMD EPYC, Intel Xeon).", "optB88-vdW single point on a slab in our DFT code, with a search for lower electronic states, 2 runs (108 to 131 atoms): 64 to 198 s each on 16 vCPUs (AMD EPYC, Intel Xeon).", "RPBE single point on a slab in our DFT code, with a search for lower electronic states, 2 runs (108 to 131 atoms): 70 to 109 s each on 16 vCPUs (AMD EPYC).", "searches for saddles and their ends with a learned potential, and not DFT (131 atoms): 30 s on one shared H100.", "rev-vdW-DF2 force constants of an adsorbate by finite differences in our DFT code, 4 runs (131 atoms): 1,518 to 2,072 s each on 16 vCPUs (AMD EPYC, Intel Xeon)."]}